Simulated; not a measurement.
{"formula": "CoSn8", "space_group": "P-62m", "property": "optical response and colour of a metal", "method": {"name": "r²SCAN", "program": "dft", "known_error": "In our tests on 21 metals, its reflectance near 633 nm missed the measured one by 4 percentage points in the median, but by 19 to 28 in copper, TiN and AuAl₂, and in an earlier test by 38 in VN."}, "notes": ["The spectrum is that of independent particles, without local fields or spin–orbit coupling. The free electrons' damping isn't calculated, but taken as 0.1 eV. The transitions between bands are smeared by 0.1 eV, and their lifetimes, which would smooth peaks and dips, are left out.", "A reflectance is a flat surface's at normal incidence, and the colour is that of its mirror reflection in daylight. They and ε are means over polarisations. The film is free-standing and has that mean ε, and the sunlight is AM1.5G. The sphere is far smaller than the wavelength, and a value for a range is a mean over photon energy.", "The lowest plasmon is taken as the first energy at which ε₁ rises through zero with an ε₂ under 2, or under 5 if that zero is sharp. The strongest peak of energy loss can lie far higher. Over 8 eV ε₁ often grazes zero, so the plasmon can be many eV wide, and another zero could have counted. Its energy hasn't been tested against measurement.", "The remaining notes are on the crystal's structure and ground state.", "r²SCAN puts the magnetic metals Cr, Fe and Co too low in energy beside many of their compounds, so one that has been made can seem unstable, most of all where that element is among its competing phases. r²SCAN puts grey tin, the reference for Sn, about 0.1 eV per atom too far below white tin, the metal (against the real difference in Mehl et al., arXiv:2010.07168). So a metal's formation energy can be about 0.1 eV too high for each Sn atom, as our fit to measured intermetallics also finds, with a wide scatter. That changes its energy above the hull only where elemental Sn is a competing phase."], "values": {"unscreened_plasma_energy_of_free_electrons_eV": 5.08, "least_unscreened_plasma_energy_over_polarisations_eV": 4.38, "polarisation_of_plasmon_and_onset": "along c", "lowest_plasmon_eV": 14.14, "interband_onset_eV": null, "reflectance_percent": {"450 nm": 75, "550 nm": 75, "633 nm": 74, "650 nm": 74}, "permittivity_at_633_nm": {"ε1": -23, "ε2": 38}, "interband_ε2": {"0.5 eV": 69, "0.75 eV": 73, "1 eV": 82, "1.25 eV": 81, "1.5 eV": 64, "2 eV": 37, "3 eV": 15, "5 eV": 4.4}, "plasmonic_quality_−ε1/ε2_at_633_nm": 0.59, "colour_CIELAB": {"L*": 89, "a*": 0, "b*": 0, "C*": 1}, "sunlight_absorbed_by_an_opaque_piece_percent": 25, "daylight_through_a_10_nm_film_percent": 10, "width_of_hyperbolic_range_eV": 0.0, "absorption_of_a_small_sphere_in_water_um2_per_um3": {"400 to 700 nm": 7.7, "700 to 1350 nm": 2.1}, "mean_interband_ε2_from_800_to_2500_nm": 75}, "structure": {"cell": {"a": 8.065, "c": 4.028}, "sites": [["Co", "1a", 0, 0, 0], ["Sn", "2d", "1/3", "2/3", 0.5], ["Sn", "3f", 0.3458, 0, 0], ["Sn", "3g", 0.7719, 0, 0.5]], "relaxed_in": "r²SCAN", "starting_structure": "a calculated one from the Alexandria database"}, "ground_state": {"method": "r²SCAN", "program": "dft", "energy_above_hull_meV_per_atom": 177, "magnetic_order": "none"}, "notes_on_the_results": {"notes": ["The free electrons' plasma energy is 5.08 eV (4.4 across c and 6.3 along c). The plasmon is given for light polarised along c, where the crystal conducts best. With the transitions between bands, the lowest plasmon lies at 14.14 eV, where that polarisation's ε₁ rises through zero and ε₂, with the free electrons' part, is 0.28.", "Up to 8 eV, the mean ε₂ of the transitions between bands has a local peak of 89 at 1.1 eV. For light polarised along c, the ε₂ of the transitions between bands is already over 1 at 0.3 eV, the lowest energy that is looked at, so no onset is given. A clear window, in which it stays under 1 just above the plasmon, is looked for only where the plasmon lies under 5 eV.", "At 633 nm, depending on the polarisation, it reflects 77% across c and 70% along c, a contrast of 7 points.", "The absorption of a small sphere of it in water has no strong, clear peak between 0.5 and 5 eV, but rises to 73 μm² per μm³ by 5 eV. The sphere's plasmon needs ε₁ near −3.5 and a small ε₂.", "From 0.54 eV to 1.19 eV, ε₁ is negative for one polarisation and positive for another. But to count as hyperbolic it has to be larger in size than ε₂ in both, and no such range is 0.05 eV wide. Within that stretch it comes nearest at 0.86 eV, where ε is 24 + 82i across c and −16 + 56i along c."]}, "run_times": {"this_property": ["r²SCAN single point with independent-particle optics (9 atoms, 396 k-points, 68 empty bands): 43 min on 4 vCPUs (AMD EPYC)."]}}